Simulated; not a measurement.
{"formula": "NdPaSe4", "space_group": "C2/m", "property": "refractive index and optical absorption", "method": {"name": "r²SCAN+rVV10 by independent particles, moved to HSE06's gap, without excitons, local fields, phonons or spin–orbit coupling", "program": "our DFT code", "known_error": "We have no test with 4f electrons held in the core, and in our tests on 54 other crystals with direct gaps over 1.2 eV, it missed the refractive index measured below the gap by 3% on average."}, "notes": ["The onsets share the error of HSE06's gap. In our three tests on gaps that end in an empty f level, HSE06 without spin–orbit coupling lay 0 to 1.1 eV above the measured optical gap.", "Coordinates of k are in the reciprocal axes of the conventional cell.", "The remaining notes are on the crystal's structure and ground state.", "Few compounds of Pa have been made, so a missing competing phase is likelier than usual.", "Nd is calculated as trivalent, with its 4f electrons held in the core, so their moment and levels are left out. Its PAW file is pslibrary's, regenerated with an added f projector that was set by agreement with VASP.", "The gap in r²SCAN+rVV10 is typically 20 to 30% too narrow, by our tests.", "With spin–orbit coupling a gap in r²SCAN+rVV10 is usually too narrow, so it needn't be nearer the real one than the gap without.", "The ground state's values with spin–orbit coupling are our DFT code's without it, plus the changes that VASP finds in r²SCAN, since our DFT code can't add it with our PAW files that hold 4f electrons in the core."], "caution": "Some of these results are doubtful; see the notes after them.", "values": {"refractive_index_at_long_wavelengths": 2.6, "electronic_permittivity": 6.76, "refractive_index_at_589_nm": 2.98, "refractive_index_at_589_nm_by_polarisation": {"nearly perpendicular to the bc plane": 2.55, "at 5° from c": 3.17, "along b": 3.18}, "birefringence_at_long_wavelengths": 0.379, "birefringence_at_589_nm": 0.621, "abbe_number": null, "onset_of_direct_absorption_at_1_per_μm_eV": 2.17, "onset_above_band_gap_eV": 0.36, "onset_of_direct_absorption_at_10_per_μm_eV": 2.65, "direct_absorption_at_589_nm_per_μm": 0.45, "efficiency_of_an_ideal_solar_cell_0.5_μm_thick_by_direct_absorption_percent": 15.8}, "structure": {"cell": {"a": 14.299, "b": 4.227, "c": 7.278, "beta": 121.09}, "sites": [["Nd", "2a", 0, 0, 0], ["Pa", "2d", 0, 0.5, 0.5], ["Se", "4i", 0.1236, 0, 0.7731], ["Se", "4i", 0.3768, 0, 0.6874]], "relaxed_in": "r²SCAN+rVV10", "starting_structure": "a calculated one from the Alexandria database"}, "ground_state": {"method": "r²SCAN+rVV10", "program": "our DFT code", "energy_above_hull_meV_per_atom": 62, "magnetic_order_without_4f_moments": "none"}, "notes_on_the_results": {"notes": ["Every transition is moved up by 0.76 eV, which makes the least direct gap 1.93 eV, as in HSE06. The band gap in HSE06 is 1.81 eV, and without phonons nothing is absorbed between the two.", "The transition across r²SCAN+rVV10's least direct gap, at the zone-boundary point k = (1, 0, −0.5), is forbidden or nearly so: its Kane energy 2|p|²/m is under 0.01 eV. The first transition at that point whose mean Kane energy is 1 eV or more lies 2.61 eV higher.", "Some polarisation reaches 1 per μm at 2.10 eV, and at 2.49 eV all of them do, a spread of 0.40 eV. The first polarisation lies along b and the last nearly perpendicular to the bc plane, 90° apart.", "Up to 9 eV, the mean ε₂, smoothed by 0.1 eV, has peaks of 7.0 at 3.4 eV, 8.2 at 4.6 eV and 8.2 at 6.7 eV.", "Light of 589 nm lies above the direct gap, so the index there is the real part of a complex one, which we haven't tested and which can change fast with the wavelength. The mean index rises by 0.3708 from 656 to 486 nm, for an Abbe number of 5.3, which doesn't count, since the crystal absorbs at or near those wavelengths.", "Sunlight (AM1.5G) offers 19.4 mA/cm² above the band gap of 1.81 eV, of which a film 500 nm thick on a mirror, with no reflection at its front, absorbs 11.5 by direct transitions. With only the radiative loss of a perfect absorber with that gap, a film's efficiency would be 15.8%.", "Local fields would lower the index and the absorption most for light polarised perpendicular to its layers. In our tests on four layered semiconductors, that index less the one within the layers was 0.2 to 0.6 too high, so a large birefringence may be half the real one, and a small one many times too small or of the wrong sign. If p, d or f levels of Pa form a band edge, spin–orbit coupling mixes them, which can brighten a weak or forbidden transition, though not one that parity forbids, and can shrink the spread between polarisations. The 4f electrons of Nd are held in the core, so every transition from or to them is missing, and the real crystal can absorb light below these onsets. r²SCAN+rVV10 misplaces the f levels of Pa, so the transitions from or to them are unreliable.", "Spin–orbit coupling, which is left out, narrows the least direct gap by an estimated 0.19 eV, and may move the onsets by as much. The absorption at 589 nm could then be much stronger.", "The remaining notes are on the crystal's structure and ground state.", "The ground state's band edges weren't searched for again with spin–orbit coupling, so its gap with that may be too wide."]}, "run_times": {"this_property": ["Our DFT code, HSE06 single point with band energies (6 atoms, 108 k-points, bands at 6 k-points): 6.2 min on 16 vCPUs (Intel Xeon).", "Our DFT code, r²SCAN+rVV10 single point with independent-particle optics (6 atoms, 96 k-points, 48-point k-mesh for the optics, 95 bands, k·p interpolation between the k-points): 72 s on 4 vCPUs (Intel Xeon).", "Our DFT code, r²SCAN+rVV10 single point with independent-particle optics (6 atoms, 96 k-points, 1 k-point for the optics, 28 empty bands): 43 s on 4 vCPUs (Intel Xeon).", "Together these used 1.8 vCPU-hours."]}}